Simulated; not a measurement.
{"formula": "KLiPuSe3", "space_group": "Cmcm", "property": "Bader charges", "method": {"name": "r²SCAN+rVV10, with Bader's analysis of the density", "program": "our DFT code", "known_error": "In our tests on over 100 crystals, our DFT code's and VASP's mean charges of an element differed by 0.01 e in the median, and by about 0.3 e at most, in perchlorates, where our DFT code's match a calculation with all the electrons."}, "notes": ["Sites are numbered by element in the order of the structure's list, and are given only where an element's atoms differ by 0.05 e or more.", "A Bader charge is not an oxidation state: in a salt it's usually smaller, and in an alloy it also counts how the atoms share the space.", "Our own script averages the atoms' charges, and gives any maximum of the density on a bond between two like atoms of a non-metal or metalloid to those atoms.", "The values leave out spin–orbit coupling.", "The remaining notes are on the crystal's structure and ground state.", "A partly filled 5f shell has several states in r²SCAN, and a calculation can end in one that is up to 0.1 eV per atom above the lowest, with another gap and another ranking of the magnetic orders.", "r²SCAN puts the filled 5f levels of plutonium too high and the empty ones too low, so the real gap may be much wider than r²SCAN's.", "The ground state's band edges weren't searched for again with spin–orbit coupling, so its gap with that may be too wide. The ground state's two gaps alone don't show whether spin–orbit coupling has inverted the bands.", "r²SCAN+rVV10 can choose the wrong magnetic order, or give one to a crystal that really has none."], "caution": "The crystal's structure or ground state is in some doubt; see the notes after the results.", "values": {"mean_charges_e": {"K": 0.83, "Li": 0.86, "Pu": 1.82, "Se": -1.17}, "charges_of_unlike_sites_e": {"Se1": -1.24, "Se2": -1.13}, "mean_basin_volumes_Å3": {"K": 21.8, "Li": 3.5, "Pu": 20.1, "Se": 38.1}}, "structure": {"cell": {"a": 4.237, "b": 13.899, "c": 10.843}, "sites": [["K", "4c", 0, 0.2574, 0.25], ["Li", "4c", 0, 0.5372, 0.25], ["Pu", "4a", 0, 0, 0], ["Se", "4c", 0, 0.9392, 0.25], ["Se", "8f", 0, 0.3716, 0.5517]], "relaxed_in": "r²SCAN+rVV10", "starting_structure": "a calculated one from the Open Quantum Materials Database"}, "ground_state": {"method": "r²SCAN+rVV10", "program": "our DFT code", "energy_above_hull_meV_per_atom": 17, "magnetic_order": "antiferromagnetic", "kind_of_order_is_decided_in_this_method": false}, "notes_on_the_results": {"notes": ["The remaining notes are on the crystal's structure and ground state.", "The ground state's moments on plutonium are the spins alone, without the orbital moments that spin–orbit coupling brings. The real moments on plutonium, and their order, may be quite different, or they may vanish.", "The magnetic order is undecided, since the lowest states are too close to rank with confidence."]}, "run_times": {"this_property": ["Our DFT code, r²SCAN+rVV10 single point with Bader charges (24 atoms, 72 k-points, spin-polarised): 2.7 min on 16 vCPUs (Intel Xeon)."]}}